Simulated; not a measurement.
{"step": "cyclo[CH(Si)CHCHCHCH]* → (Cp)* + Si*", "abbreviations": {"Cp": "cyclopentadienyl, C5H5"}, "face": "CoSi₂(110)", "about": "Part of a network of reactions for the thermal atomic layer deposition of CoSi2 on itself. The slab was cut from the crystal at rev-vdW-DF2's lattice (a = 5.349 Å), and is 7.6 Å thick, with its lowest 60% of atoms held and Co and Si outermost. In rev-vdW-DF2 its surface energy is 16% above that of the lowest face that was tried, (111), at chemical potentials midway between those of the film's equilibria with its two neighbouring solids. In rev-vdW-DF2's tests of this slab with Cl, CO and an adatom, a finer k-mesh than the energies' moved an energy of adsorption by up to 0.03 eV (1.8%), a wider cell (where the site was the same) by 0.02 eV (1.3%), and more held layers by 0.03 eV (1.8%), where the percentages are of those energies' mean size.", "method": "Plane-wave PAW DFT in our DFT code. rev-vdW-DF2 made the structures and vibrations, from starts that learned potentials proposed, and r²SCAN+rVV10, optB88-vdW and RPBE are single points on those structures. optB88-vdW is close kin to rev-vdW-DF2, so their agreement shows little, and RPBE has no dispersion, so it binds large fragments too weakly. A star marks what is adsorbed. Each fragment is alone in its cell on a clean face, where a film that grows is crowded and rough. Energies are electronic, with no zero-point energy unless they say so. The slab is Co30Si60, with its lowest 54 atoms held, in a cell of 1.21 nm² by 25 Å, with a dipole correction. Its k-mesh is 2×2 shifted for structures and 3×3 shifted for energies, which are extrapolated from a Gaussian smearing of 0.2 eV. Each energy had a search for lower electronic states. rev-vdW-DF2's also tested for a magnet, and the other methods have spin only where it found one. Wavenumbers are with the slab held still, so by the reduced mass the stretch of a bond to one of its atoms is too low, by up to about half where that atom is much the lighter. Reactants and products are each at their lowest found, and apart, from runs that aren't among those timed here. Atoms count as bonded within 1.22 times the sum of their covalent radii plus 0.1 Å, and hollows of different stacking aren't told apart.", "search": "The learned potential PET-MAD began 18 scans and 40 guesses with the bonds half made, and refined the lowest, which it also tried at 24 other places. Another learned potential climbed from 32 copies of the lowest tops. DFT tried 3 of the lowest paths, and a lower one may exist. Moves between sites and conformers are taken to be faster than the step. One calculator jumped between all these structures, which is the likely cause of any warning on its trajectory's energy.", "known_errors": ["Against 15 barriers of small molecules on Ru, Rh, Ir and NiAl, derived from measurements (three are those of functionals that match molecular beams, one of them RPBE), the mean absolute error was 0.41 eV (46% of the mean size) in rev-vdW-DF2, 0.50 (55%) in r²SCAN+rVV10, 0.35 (39%) in optB88-vdW and 0.16 (18%) in RPBE. On average rev-vdW-DF2 put the 7 from the gas 0.56 eV (77%) too low, the 5 splittings on the surface 0.29 eV (31%) too low and the 3 recombinations 0.28 eV (22%) too high. In rev-vdW-DF2, 29 differences between them of over 0.2 eV (0.87 on average) were 58% off, and 86% had the right sign. So rev-vdW-DF2 missed our pass mark (0.2 eV and 25%, with differences under 50% off and 85% right in sign). RPBE met it. Trends between faces are barely tested. No measured case had a halogen, a precursor or a large ligand, or was on Mo or a silicide.", "A random 162 steps were searched again on PET-MAD alone, about three times as hard and from another seed. In rev-vdW-DF2 its top was over 0.1 eV lower (about 14% of a typical barrier) in 24, and that much higher in 11. Only 10 of the lower ones were converged saddles that lead to the products, and those were at most 0.5 eV lower.", "As a test of the program alone, VASP made r²SCAN+rVV10 single points on the same structures for 1099 steps of smaller fragments without spin. Its barriers differed from our DFT code's by a mean 0.004 eV (0.6% of their mean size), and by at most 0.03."], "outcome": "The top is a saddle that was converged on DFT's forces, with a negative curvature along its mode. DFT relaxations from its two sides gave the structures before and after it. Those could stop at 0.05 eV/Å, so either may be a shelf and no true minimum.", "top_above_the_reactants_eV": {"rev-vdW-DF2": 0.66, "r²SCAN+rVV10": 0.84, "optB88-vdW": 0.63, "RPBE": 0.91, "range": "0.28 eV, 37% of their mean size (0.21 eV without RPBE)"}, "reaction_energy_eV": {"rev-vdW-DF2": -0.09, "r²SCAN+rVV10": -0.11, "optB88-vdW": -0.14, "RPBE": 0.32, "range": "0.46 eV, 279% of their mean size (0.05 eV without RPBE)", "signs": "differ, but only by RPBE's"}, "rates": {"about": "By transition-state theory, at kT/h over the highest in free energy of the top and the two sides, with no tunnelling, diffusion or count of equivalent paths. Where two fragments meet, a constant is per site, and is to be multiplied by both coverages. The adsorbate's atoms vibrate harmonically on a rigid slab, with imaginary modes and those under 50 cm⁻¹ raised to that, which understates the entropy of what is loosely bound.", "°C": [200, 300, 400], "forward": {"rev-vdW-DF2_zero_point_change_to_the_top_eV": -0.06, "rev-vdW-DF2_prefactor_over_the_top_at_300_°C_per_s": "2.9e+12", "log10_rate_constant_per_s": {"rev-vdW-DF2": [6.1, 7.2, 8.1], "r²SCAN+rVV10": [4.1, 5.6, 6.7], "optB88-vdW": [6.4, 7.5, 8.3], "RPBE": [3.4, 5.0, 6.2], "range": [3.0, 2.5, 2.1], "range_without_RPBE": [2.3, 1.9, 1.6]}}, "backward": {"rev-vdW-DF2_zero_point_change_to_the_top_eV": -0.04, "rev-vdW-DF2_prefactor_over_the_top_at_300_°C_per_s": "4.3e+14", "log10_rate_constant_per_s": {"rev-vdW-DF2": [7.1, 8.5, 9.5], "r²SCAN+rVV10": [4.8, 6.7, 7.9], "optB88-vdW": [6.8, 8.3, 9.3], "RPBE": [8.7, 9.9, 10.7], "range": [3.9, 3.2, 2.8], "range_without_RPBE": [2.3, 1.8, 1.6]}}}, "in_rev-vdW-DF2": {"apart": {"cyclo[CH(Si)CHCHCHCH]*": "Si to 2 Co and 4 Si", "(Cp)*": "C to 1 Co; C to 1 Si (×3); C to 1 Co and 1 Si", "Si*": "Si to 2 Co and 2 Si"}, "along_the_path": {"before": {"eV_against_the_top_on_the_structures_mesh": -0.67, "parting_Si1–C2_Å": 1.97, "bonded": "Si to 2 Co and 4 Si"}, "top": {"eV_against_the_top_on_the_structures_mesh": 0.0, "parting_Si1–C2_Å": 2.54, "bonded": "Si to 1 Co and 3 Si; C to 1 Co; C to 1 Si"}, "after": {"eV_against_the_top_on_the_structures_mesh": -0.4, "parting_Si1–C2_Å": 3.64, "bonded": "Si to 2 Co and 4 Si; C to 1 Si; C to 1 Co"}}, "at_the_top": {"bonds_to_the_slab_Å": {"Si1–Si(s)": [2.52, 2.71, 2.83], "Si1–Co(s)": [2.54], "C4–Co(s)": [2.2], "C6–Si(s)": [2.02]}, "own_bonds_Å": {"C2–C4": 1.43, "C4–C6": 1.5, "C6–C8": 1.47, "C2–C10": 1.43, "C8–C10": 1.38}, "bader_charge_e": -0.33, "bader_charges_e": {"Si1": 0.21, "C2": -0.11, "C4": -0.13, "C6": -0.49, "C8": -0.05, "C10": -0.03}, "work_function_eV": {"clean": 5.09, "with_it": 4.43}, "d_band_centre_of_the_bonded_atoms_when_clean_eV": -1.17, "largest_move_of_a_slab_atom_Å": 0.3, "wavenumbers_cm-1": "131i 70 72 92 140 148 216 237 275 557 599 702 734 754 793 826 847 890 927 959 1034 1041 1079 1188 1250 1326 1371 1446 2940 3072 3099 3109 3124", "structure_Å": "Si1 0.00 0.00 1.49; C2 -1.94 -0.24 3.11; H3 -1.22 -0.73 3.76; C4 -2.84 -0.95 2.24; H5 -3.01 -2.02 2.38; C6 -3.98 -0.03 1.95; H7 -4.99 -0.46 2.11; C8 -3.64 1.22 2.64; H9 -4.26 2.12 2.62; C10 -2.43 1.09 3.29; H11 -1.92 1.87 3.85; Co(s) -1.97 -0.97 0.22; Si(s) -1.50 1.35 -0.02; Si(s) -0.13 -2.27 0.02; Si(s) 0.90 2.22 -0.02; Si(s) -3.91 0.46 -0.01"}}, "run_times": ["a search for a fragment's poses with the learned potential PET-MAD (101 atoms): 658 s on 16 vCPUs (AMD EPYC).", "a search for a step's saddles with the learned potential PET-MAD (101 atoms): 2,592 s on 16 vCPUs (AMD EPYC).", "rev-vdW-DF2 search for a saddle and its ends in our DFT code, with the learned potential PET-MAD choosing the steps, 2 runs (101 atoms): 675 to 1,997 s each on 16 vCPUs (AMD EPYC).", "rev-vdW-DF2 relaxation of a slab in our DFT code (90 atoms): 25 s on 16 vCPUs (AMD EPYC).", "rev-vdW-DF2 single point on a slab in our DFT code, with a search for lower electronic states, 3 runs (90 to 101 atoms): 59 to 565 s each on 16 vCPUs (AMD EPYC, Intel Xeon).", "r²SCAN+rVV10 single point on a slab in our DFT code, with a search for lower electronic states, 2 runs (90 to 101 atoms): 132 to 201 s each on 16 vCPUs (AMD EPYC).", "optB88-vdW single point on a slab in our DFT code, with a search for lower electronic states, 2 runs (90 to 101 atoms): 62 to 154 s each on 16 vCPUs (Intel Xeon).", "RPBE single point on a slab in our DFT code, with a search for lower electronic states, 2 runs (90 to 101 atoms): 38 to 71 s each on 16 vCPUs (AMD EPYC, Intel Xeon).", "searches for saddles and their ends with a learned potential, and not DFT (101 atoms): 39 s on one shared H100.", "rev-vdW-DF2 force constants of an adsorbate by finite differences in our DFT code, 2 runs (101 atoms): 506 to 1,039 s each on 16 vCPUs (AMD EPYC, Intel Xeon)."]}